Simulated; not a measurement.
{"formula": "Sb8Te9", "space_group": "R-3m", "property": "core-level shift in X-ray photoemission", "of": {"line": "Sb 3d", "reference": "antimony, in space group 166"}, "method": {"name": "r²SCAN without spin–orbit coupling, with a core electron lifted to the Fermi level on one atom in a supercell of 272 atoms, and the valence electrons relaxed (ΔSCF). Our own script subtracts the reference crystal's result", "program": "VASP 6.6.1", "known_error": "In our tests on 43 lines of metals it missed the measured shifts by 0.3 eV on average, and Pd's and Pt's in intermetallics were about 0.6 too high."}, "notes": ["The sites of Sb are numbered as the structure lists them, and a value without a site is the mean over its atoms.", "A positive shift is a higher binding energy than the reference's. The initial-state part is from the level's depth in the ground state, and the screening part is positive where the hole is screened less well than in the reference. Satellites, vibrations and surfaces are left out.", "The level's depth is from the crystal's own cell, and the screening part from two runs of the supercell with the same settings, with the hole and without. There the hole's atom is a species of its own, and the others may have softer PAW files.", "The reference was calculated at its measured structure."], "caution": "The crystal's structure or ground state is in some doubt; see the notes after the results.", "values": {"binding_energy_from_the_fermi_level_eV": 528.75, "binding_energy_shift_eV": 0.55, "initial_state_part_eV": 0.35, "screening_part_eV": 0.2, "binding_energy_from_the_fermi_level_by_site_eV": {"Sb1": 528.88, "Sb2": 528.2, "Sb3": 528.99, "Sb4": 528.95}, "binding_energy_shift_by_site_eV": {"Sb1": 0.68, "Sb2": 0.0, "Sb3": 0.79, "Sb4": 0.75}, "initial_state_part_by_site_eV": {"Sb1": 0.52, "Sb2": -0.23, "Sb3": 0.55, "Sb4": 0.55}, "screening_part_by_site_eV": {"Sb1": 0.16, "Sb2": 0.22, "Sb3": 0.24, "Sb4": 0.2}, "counted_from": "the Fermi level", "reference_counted_from": "the Fermi level"}, "structure": {"cell": {"a": 4.294, "c": 103.923}, "sites": [["Sb", "6c", 0, 0, 0.1179], ["Sb", "6c", 0, 0, 0.174], ["Sb", "6c", 0, 0, 0.3523], ["Sb", "6c", 0, 0, 0.4133], ["Te", "3a", 0, 0, 0], ["Te", "6c", 0, 0, 0.0637], ["Te", "6c", 0, 0, 0.2344], ["Te", "6c", 0, 0, 0.2981], ["Te", "6c", 0, 0, 0.4676]], "relaxed_in": "r²SCAN+rVV10", "starting_structure": "a measured one from the Crystallography Open Database"}, "ground_state": {"method": "r²SCAN+rVV10", "program": "our DFT code", "energy_above_hull_meV_per_atom": 3, "magnetic_order": "none"}, "notes_on_the_results": {"notes": ["The remaining notes are on the crystal's structure and ground state.", "The ground state's bands, in r²SCAN+rVV10, touch or overlap only slightly, and that functional can close a real gap."]}, "run_times": {"this_property": ["VASP, r²SCAN ground state with its core levels, 2 runs: 48 s (2 atoms, 3,584 k-points) and 39 min (17 atoms, 196 k-points) on 16 vCPUs (AMD EPYC).", "VASP, r²SCAN ΔSCF core-level binding energy from a ground state and a core-hole run, 5 runs: from 2.2 min (32 atoms, 3×3×3 k-mesh) to 10 h (272 atoms, 4 k-points) on 16 vCPUs, summing to 34 h.", "Together these used 558 vCPU-hours.", "Its runs, timed or not, include those on its reference."]}}